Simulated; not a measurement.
{"formula": "C10H17Br2N3", "space_group": "P2_1", "property": "electric field gradients and quadrupole couplings", "method": {"name": "r²SCAN+rVV10", "program": "dft", "known_error": "In our tests on 74 crystals, 83 quadrupole couplings of various elements lay typically 10% from the measured ones, and within 25% four times in five, though small ones can be far off."}, "notes": ["The gradients are for atoms at rest. Vzz is the tensor's principal value of largest size. A coupling is the size of eQVzz/h, for the isotope's tabulated quadrupole moment Q (Stone, IAEA, INDC(NDS)-0833, 2021). A site's number counts its element's sites in the structure's order.", "Our tests had no ²H, and no ¹⁴N in a molecule. Where water or a CH₃, NH₃ or NH₄ group turns, a measured coupling is an average, and can be far smaller.", "The remaining notes are on the crystal's structure and ground state.", "In a crystal of molecules, the gap in r²SCAN+rVV10 was typically 35 to 45% narrower than by G₀W₀ in our tests."], "caution": "Some of these results are doubtful; see the notes after them.", "structure": {"cell": {"a": 10.422, "b": 6.007, "c": 10.599, "beta": 107.21}, "sites": [["C", "2a", 0.0073, -0.024, 0.1161], ["C", "2a", 0.0329, 0.1727, 0.1914], ["C", "2a", 0.0718, 0.7774, 0.7816], ["C", "2a", 0.12, 0.3918, 0.9256], ["C", "2a", 0.2266, 0.5, 0.8936], ["C", "2a", 0.2792, 0.7717, 0.4376], ["C", "2a", 0.307, 0.8238, 0.7949], ["C", "2a", 0.3397, 0.7518, 0.6708], ["C", "2a", 0.3993, 0.9276, 0.487], ["C", "2a", 0.4452, 0.9019, 0.6389], ["H", "2a", 0.0613, 0.9311, 0.7258], ["H", "2a", 0.0895, 0.8919, 0.0925], ["H", "2a", 0.1331, 0.2412, 0.2273], ["H", "2a", 0.1446, 0.2399, 0.9827], ["H", "2a", 0.1571, 0.6313, 0.544], ["H", "2a", 0.1686, 0.915, 0.55], ["H", "2a", 0.2035, 0.8283, 0.3489], ["H", "2a", 0.2751, 0.9976, 0.7855], ["H", "2a", 0.3087, 0.6015, 0.4231], ["H", "2a", 0.3623, 0.2743, 0.9887], ["H", "2a", 0.3712, 0.5775, 0.6775], ["H", "2a", 0.3667, 0.0979, 0.4595], ["H", "2a", 0.397, 0.8118, 0.8793], ["H", "2a", 0.4292, 0.4658, 0.9016], ["H", "2a", 0.4493, 0.0636, 0.6873], ["H", "2a", 0.4769, 0.8871, 0.4408], ["H", "2a", 0.4564, 0.3244, 0.3226], ["N", "2a", 0.1995, 0.6947, 0.8243], ["N", "2a", 0.2207, 0.7667, 0.5501], ["N", "2a", 0.3495, 0.4147, 0.9318], ["Br", "2a", 0.1231, 0.2701, 0.5739], ["Br", "2a", 0.3614, 0.9659, 0.1334]], "relaxed_in": "r²SCAN+rVV10", "starting_structure": "a measured one from the Crystallography Open Database"}, "values": {"sites": {"C1": {"Vzz_1e21_V_per_m2": 4.14, "asymmetry": 0.11}, "C2": {"Vzz_1e21_V_per_m2": 2.18, "asymmetry": 0.05}, "C3": {"Vzz_1e21_V_per_m2": -3.54, "asymmetry": 0.38}, "C4": {"Vzz_1e21_V_per_m2": 2.04, "asymmetry": 0.75}, "C5": {"Vzz_1e21_V_per_m2": -2.77, "asymmetry": 0.65}, "C6": {"Vzz_1e21_V_per_m2": 3.8, "asymmetry": 0.18}, "C7": {"Vzz_1e21_V_per_m2": 3.7, "asymmetry": 0.4}, "C8": {"Vzz_1e21_V_per_m2": 3.52, "asymmetry": 0.33}, "C9": {"Vzz_1e21_V_per_m2": 1.15, "asymmetry": 0.76}, "C10": {"Vzz_1e21_V_per_m2": 1.4, "asymmetry": 0.82}, "H1": {"Vzz_1e21_V_per_m2": 2.66, "asymmetry": 0.11, "isotope": "2H", "quadrupole_coupling_size_MHz": 0.184, "highest_NQR_line_MHz": 0.143}, "H2": {"Vzz_1e21_V_per_m2": 2.72, "asymmetry": 0.02, "isotope": "2H", "quadrupole_coupling_size_MHz": 0.188, "highest_NQR_line_MHz": 0.142}, "H3": {"Vzz_1e21_V_per_m2": 2.91, "asymmetry": 0.07, "isotope": "2H", "quadrupole_coupling_size_MHz": 0.201, "highest_NQR_line_MHz": 0.154}, "H4": {"Vzz_1e21_V_per_m2": 2.79, "asymmetry": 0.09, "isotope": "2H", "quadrupole_coupling_size_MHz": 0.193, "highest_NQR_line_MHz": 0.149}, "H5": {"Vzz_1e21_V_per_m2": 2.59, "asymmetry": 0.05, "isotope": "2H", "quadrupole_coupling_size_MHz": 0.179, "highest_NQR_line_MHz": 0.136}, "H6": {"Vzz_1e21_V_per_m2": 2.46, "asymmetry": 0.05, "isotope": "2H", "quadrupole_coupling_size_MHz": 0.17, "highest_NQR_line_MHz": 0.13}, "H7": {"Vzz_1e21_V_per_m2": 2.76, "asymmetry": 0.04, "isotope": "2H", "quadrupole_coupling_size_MHz": 0.191, "highest_NQR_line_MHz": 0.145}, "H8": {"Vzz_1e21_V_per_m2": 2.58, "asymmetry": 0.09, "isotope": "2H", "quadrupole_coupling_size_MHz": 0.178, "highest_NQR_line_MHz": 0.138}, "H9": {"Vzz_1e21_V_per_m2": 2.71, "asymmetry": 0.05, "isotope": "2H", "quadrupole_coupling_size_MHz": 0.187, "highest_NQR_line_MHz": 0.143}, "H10": {"Vzz_1e21_V_per_m2": 3.11, "asymmetry": 0.2, "isotope": "2H", "quadrupole_coupling_size_MHz": 0.215, "highest_NQR_line_MHz": 0.172}, "H11": {"Vzz_1e21_V_per_m2": 2.58, "asymmetry": 0.06, "isotope": "2H", "quadrupole_coupling_size_MHz": 0.178, "highest_NQR_line_MHz": 0.136}, "H12": {"Vzz_1e21_V_per_m2": 2.78, "asymmetry": 0.03, "isotope": "2H", "quadrupole_coupling_size_MHz": 0.192, "highest_NQR_line_MHz": 0.145}, "H13": {"Vzz_1e21_V_per_m2": 2.69, "asymmetry": 0.08, "isotope": "2H", "quadrupole_coupling_size_MHz": 0.186, "highest_NQR_line_MHz": 0.143}, "H14": {"Vzz_1e21_V_per_m2": 3.11, "asymmetry": 0.19, "isotope": "2H", "quadrupole_coupling_size_MHz": 0.215, "highest_NQR_line_MHz": 0.172}, "H15": {"Vzz_1e21_V_per_m2": 2.68, "asymmetry": 0.06, "isotope": "2H", "quadrupole_coupling_size_MHz": 0.185, "highest_NQR_line_MHz": 0.142}, "H16": {"Vzz_1e21_V_per_m2": 2.81, "asymmetry": 0.02, "isotope": "2H", "quadrupole_coupling_size_MHz": 0.194, "highest_NQR_line_MHz": 0.147}, "H17": {"Vzz_1e21_V_per_m2": 2.73, "asymmetry": 0.02, "isotope": "2H", "quadrupole_coupling_size_MHz": 0.189, "highest_NQR_line_MHz": 0.142}, "N1": {"Vzz_1e21_V_per_m2": -5.49, "asymmetry": 0.15, "isotope": "14N", "quadrupole_coupling_size_MHz": 2.72, "highest_NQR_line_MHz": 2.14}, "N2": {"Vzz_1e21_V_per_m2": 2.22, "asymmetry": 0.93, "isotope": "14N", "quadrupole_coupling_size_MHz": 1.1, "highest_NQR_line_MHz": 1.08}, "N3": {"Vzz_1e21_V_per_m2": -7.09, "asymmetry": 0.42, "isotope": "14N", "quadrupole_coupling_size_MHz": 3.5, "highest_NQR_line_MHz": 3.0}, "Br1": {"Vzz_1e21_V_per_m2": 6.82, "asymmetry": 0.56, "Vzz_axis": "towards a neighbouring H", "isotope": "79Br", "quadrupole_coupling_size_MHz": 50.9, "highest_NQR_line_MHz": 26.8}, "Br2": {"Vzz_1e21_V_per_m2": -4.56, "asymmetry": 0.82, "Vzz_axis": "at 80° to the line to its nearest atom, an H", "isotope": "79Br", "quadrupole_coupling_size_MHz": 34.0, "highest_NQR_line_MHz": 18.8}}}, "ground_state": {"method": "r²SCAN+rVV10", "program": "dft", "energy_above_hull_meV_per_atom": 139, "magnetic_order": "none"}, "notes_on_the_results": {"notes": ["By Löwdin's projections, Br1's p orbital along the axis of Vzz holds 1.83 electrons, and the two across it 1.94 each on average; Br2's p orbital along the axis of Vzz holds 1.95 electrons, and the two across it 1.89 each on average. These counts move charge from anions to cations, so they compare only between sites with like neighbours, and to about 0.03 electron. In our tests an imbalance of under 0.2 electron followed the gradient poorly.", "Where the asymmetry is near 1, Vzz's sign and axis say little.", "The remaining notes are on the crystal's structure and ground state.", "Its volume ends 6% smaller than in the measured structure from which it began. The calculation leaves out thermal and zero-point expansion."]}, "run_times": {"this_property": ["r²SCAN+rVV10 single point with electric field gradients (64 atoms, 54 k-points): 28 s on 16 vCPUs (AMD EPYC).", "r²SCAN+rVV10 single point (64 atoms, 54 k-points): 91 s on 16 vCPUs (Intel Xeon).", "Together these used 32 vCPU-minutes."]}}